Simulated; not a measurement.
{"material": "amorphous SiO₂/largely crystalline HfO₂ with an oxide layer of 75% Tl and 25% La", "family": "dipole layers between amorphous silica and largely crystalline hafnia", "design": {"dopant": "Tl", "codopant": "La", "share": 25}, "added_cations_1e14_per_cm2": {"La": 1.81, "Tl": 5.44}, "method": "Learned potentials made this structure. NEP89 quenched the two films, and PET-MAD relaxed them, and then, with every mass set to 25 u, melted the middle of the stack at 5000 K, held it at 3200 K for 4.5 ps, cooled it to 1400 K in 9 ps and then to 100 K, and relaxed it. r²SCAN at 500 eV (PAW, Γ point, dipole correction) then relaxed it for up to 12 steps, towards 0.12 eV/Å. Atoms tagged 0 stayed where the potentials put them, and those tagged 2 moved as one body. The undoped stacks' and crystalline oxides' values were calculated beforehand in the DFT code, with the same PAW files. A threshold shift is the vacuum step of a blank, which is the same stack with a layer of HfO₂, less this stack's.", "check_against_measurements": "This method missed its check: for six elements, differences between mean shifts were 0.32 V off, where 0.25 was allowed and predicting no change gives 0.44. That supports a large change's direction, and not its size. The other quantities are unchecked. No measured shift was compared for Tl.", "limits": "There is no silicon channel, gate metal or fixed charge, and the layer was put at the interface by hand. The potentials have no explicit long-range electrostatics. PET-MAD's energies favour large dipoles more than r²SCAN's do, so it probably exaggerates differences between layers. The slab's free faces can set its gap. The melt's height is fixed by an assumed volume for each oxide, which the added thickness mostly repeats.", "note": "This is one small glass. Its step scatters from glass to glass by 0.6 to 1.2 V, depending on the layer, so only the mean of many is a prediction. A state's shares are as the DFT code divides it among the atoms, and another division would give other shares.", "zero_of_the_shifts": "The blank only adds HfO₂ to HfO₂, which should shift nothing, yet its vacuum step lies 0.26 ± 0.05 V from that of the stack with no layer, for an unknown cause. So the zero of these shifts is unsure by about that much, and those from the blank were mostly more negative than the measured ones.", "threshold_shift_of_all_cells_V": {"mean": -1.09, "standard_error": 0.087, "cells": 125, "mean_from_the_stack_with_no_layer": -0.82}, "r2SCAN": {"vacuum_step_hafnia_less_silica_eV": -0.253, "slab_gap_eV": 3.433, "highest_filled_state_shares": {"Si": 0.02, "O": 0.61, "Hf": 0.01, "Tl": 0.34, "La": 0.01}, "lowest_empty_state_shares": {"Si": 0.01, "O": 0.34, "Hf": 0.08, "Tl": 0.56, "La": 0.02}, "threshold_shift_V": -1.014, "largest_force_left_eV_per_angstrom": 0.325, "dopants": {"La": {"effective_coordination_number": 4.78, "oxygen_bond_angstrom": 2.385, "share_of_its_oxygens_on_Si": 0.4, "share_of_its_oxygens_on_Hf": 0.6}, "Tl": {"effective_coordination_number": 3.02, "oxygen_bond_angstrom": 2.597, "share_of_its_oxygens_on_Si": 0.53, "share_of_its_oxygens_on_Hf": 0.47}}, "Si_O_Si_bridges": 45, "oxygens_on_one_Si": 6, "O_O_bonds": 0}, "structure_from_the_learned_potentials": {"cell_angstrom": [10.5, 10.5, 29.0], "elements": "Si O Si O O O O O O Si O O Si O O O Si O O O Si O O O Si O O O O O Si O Si Si Si Si Si Si O O O O O Si Si O O O Si O O Si O Si Si O O Si O Si O O O O Si O O O O O Si O O O O Hf O O O O Hf O O Hf O Hf Hf O O O O O Hf O Hf O Hf O Hf Hf Hf O Hf O Hf O Hf O Hf O O Hf O O Hf O Hf O O O O O O Hf Hf Hf Hf O O O O Hf O O O O O O O O O Hf O O Tl O O Tl La Tl O Tl O Tl La O Tl O", "tags": "11010110011110111000000011111010111100011100100100101001100110111001000112222112122212121111211211121212221122211211221112111221122222221111221211111111111111", "positions_angstrom": [[8.32, 2.354, 11.714], [8.875, 9.066, 12.665], [9.562, 9.841, 6.422], [10.106, 6.825, 12.026], [8.583, 8.67, 5.814], [8.55, 1.185, 12.783], [0.784, 1.376, 11.724], [3.155, 3.699, 7.978], [9.185, 4.072, 5.718], [2.953, 4.725, 12.736], [2.107, 0.022, 9.948], [9.365, 8.472, 10.045], [7.855, 7.896, 9.626], [2.905, 9.26, 7.71], [4.873, 7.451, 11.167], [5.722, 3.225, 9.963], [3.012, 9.353, 9.3], [1.441, 1.63, 7.413], [7.373, 2.01, 5.897], [2.531, 6.176, 7.427], [7.741, 3.559, 6.348], [5.068, 5.57, 7.707], [2.299, 7.861, 5.487], [6.284, 1.317, 8.168], [1.614, 0.029, 11.494], [1.156, 2.999, 9.684], [2.575, 7.943, 10.006], [4.469, 4.257, 12.206], [6.933, 8.933, 10.48], [8.574, 0.166, 7.439], [5.418, 8.971, 10.926], [7.752, 3.458, 8.004], [4.36, 0.467, 12.898], [6.916, 2.519, 9.081], [5.465, 3.137, 11.589], [8.908, 10.324, 13.717], [7.122, 0.737, 6.912], [2.515, 6.272, 5.81], [0.587, 4.054, 7.433], [4.533, 9.661, 9.763], [4.789, 1.72, 11.968], [3.518, 5.535, 9.826], [2.121, 0.061, 5.509], [1.067, 1.28, 5.844], [3.424, 6.817, 10.804], [4.037, 5.784, 5.333], [10.129, 0.573, 5.51], [5.305, 9.725, 12.363], [3.575, 5.255, 8.262], [0.416, 9.106, 6.934], [9.669, 3.321, 11.58], [7.108, 8.424, 6.513], [7.0, 3.229, 12.207], [5.492, 5.781, 6.147], [1.964, 9.177, 6.384], [7.792, 6.377, 10.101], [2.828, 10.497, 12.568], [1.657, 3.068, 8.149], [7.347, 8.009, 8.073], [0.737, 2.907, 11.246], [4.44, 0.639, 14.472], [6.373, 9.893, 6.354], [2.768, 6.26, 12.156], [1.786, 3.814, 12.041], [9.909, 8.356, 11.623], [0.985, 2.749, 5.135], [1.237, 5.369, 5.262], [7.962, 1.915, 10.184], [6.233, 7.219, 5.881], [6.572, 4.59, 5.821], [0.334, 4.105, 5.832], [2.729, 4.754, 14.295], [4.071, 8.612, 16.232], [2.364, 8.222, 22.044], [0.601, 3.288, 23.86], [4.112, 7.108, 22.331], [5.858, 5.701, 21.846], [0.662, 1.604, 20.208], [4.068, 1.581, 20.233], [7.617, 0.481, 23.796], [5.884, 0.201, 19.714], [4.108, 3.292, 23.858], [0.607, 0.479, 23.802], [4.106, 1.857, 22.333], [9.442, 4.043, 18.137], [0.612, 7.105, 22.338], [9.368, 5.459, 19.695], [7.604, 3.291, 23.856], [7.604, 4.397, 19.854], [9.281, 6.821, 18.2], [0.608, 9.573, 19.877], [7.529, 2.368, 16.432], [9.355, 4.441, 23.433], [9.284, 9.316, 18.138], [5.831, 5.503, 19.706], [2.351, 0.445, 21.848], [9.381, 0.19, 19.692], [2.22, 9.456, 17.981], [7.65, 2.899, 18.377], [2.354, 4.44, 23.433], [2.336, 0.189, 19.664], [5.856, 2.972, 22.038], [0.548, 8.102, 18.314], [4.105, 5.732, 23.799], [0.602, 1.854, 22.331], [4.119, 8.54, 23.86], [7.65, 8.133, 18.626], [0.62, 6.856, 20.095], [5.858, 4.442, 23.427], [7.612, 8.541, 23.857], [5.863, 8.225, 22.036], [4.116, 8.161, 18.194], [0.632, 4.339, 20.029], [9.356, 5.701, 21.852], [2.384, 5.571, 19.725], [7.578, 1.61, 20.052], [9.366, 9.693, 23.429], [9.366, 8.222, 22.044], [4.133, 9.591, 19.68], [2.361, 1.62, 18.187], [7.614, 9.562, 20.068], [0.617, 8.538, 23.865], [5.742, 4.046, 18.186], [4.063, 2.92, 18.707], [0.643, 2.906, 18.644], [7.608, 1.857, 22.327], [5.865, 9.69, 23.428], [7.603, 6.866, 20.214], [0.78, 8.069, 16.252], [5.86, 0.448, 21.846], [7.604, 5.733, 23.805], [7.612, 7.108, 22.332], [4.109, 0.481, 23.801], [2.354, 2.969, 22.048], [9.361, 0.448, 21.841], [2.349, 5.696, 21.85], [5.633, 1.55, 18.214], [5.886, 6.932, 18.209], [4.087, 4.342, 20.099], [2.392, 4.111, 18.166], [0.606, 5.73, 23.81], [2.364, 9.69, 23.433], [6.158, 9.466, 17.98], [9.355, 2.975, 22.039], [4.077, 5.436, 16.074], [4.12, 6.858, 20.156], [9.513, 1.584, 18.244], [5.932, 8.039, 14.463], [6.168, 0.565, 16.1], [0.301, 6.076, 14.805], [0.774, 9.211, 11.784], [10.22, 5.798, 9.672], [7.649, 10.06, 14.704], [7.811, 6.004, 12.459], [2.016, 9.728, 15.653], [10.29, 0.079, 14.504], [9.753, 2.409, 15.495], [2.447, 6.899, 18.188]]}, "structure_after_r2SCAN": {"cell_angstrom": [10.5, 10.5, 29.0], "elements": "Si O Si O O O O O O Si O O Si O O O Si O O O Si O O O Si O O O O O Si O Si Si Si Si Si Si O O O O O Si Si O O O Si O O Si O Si Si O O Si O Si O O O O Si O O O O O Si O O O O Hf O O O O Hf O O Hf O Hf Hf O O O O O Hf O Hf O Hf O Hf Hf Hf O Hf O Hf O Hf O Hf O O Hf O O Hf O Hf O O O O O O Hf Hf Hf Hf O O O O Hf O O O O O O O O O Hf O O Tl O O Tl La Tl O Tl O Tl La O Tl O", "tags": "11010110011110111000000011111010111100011100100100101001100110111001000112222112122212121111211211121212221122211211221112111221122222221111221211111111111111", "positions_angstrom": [[8.165, 2.53, 11.681], [8.891, 9.479, 12.748], [9.562, 9.841, 6.422], [9.74, 7.028, 12.201], [8.583, 8.67, 5.814], [8.289, 1.507, 12.899], [0.456, 1.27, 11.455], [3.155, 3.699, 7.978], [9.185, 4.072, 5.718], [2.81, 4.544, 12.745], [2.044, -0.043, 9.89], [9.212, 8.603, 10.133], [7.806, 7.84, 9.642], [2.905, 9.26, 7.71], [4.579, 7.435, 11.434], [5.695, 3.433, 9.761], [2.943, 9.257, 9.303], [1.441, 1.63, 7.413], [7.373, 2.01, 5.897], [2.531, 6.176, 7.427], [7.741, 3.559, 6.348], [5.068, 5.57, 7.707], [2.299, 7.861, 5.487], [6.284, 1.317, 8.168], [1.471, 0.033, 11.399], [1.162, 3.026, 9.682], [2.44, 7.866, 9.999], [4.279, 4.184, 12.053], [6.766, 8.637, 10.626], [8.574, 0.166, 7.439], [5.259, 8.864, 11.042], [7.752, 3.458, 8.004], [4.306, 0.701, 12.584], [6.867, 2.564, 9.037], [5.337, 3.217, 11.347], [8.966, 10.752, 13.779], [7.122, 0.737, 6.912], [2.515, 6.272, 5.81], [0.587, 4.054, 7.433], [4.468, 9.491, 9.779], [4.762, 1.693, 11.381], [3.535, 5.551, 9.818], [2.121, 0.061, 5.509], [1.067, 1.28, 5.844], [3.226, 6.734, 10.871], [4.037, 5.784, 5.333], [10.129, 0.573, 5.51], [5.158, 9.818, 12.35], [3.575, 5.255, 8.262], [0.416, 9.106, 6.934], [9.562, 3.403, 11.493], [7.108, 8.424, 6.513], [6.812, 3.386, 12.09], [5.492, 5.781, 6.147], [1.964, 9.177, 6.384], [7.878, 6.296, 10.013], [2.711, 10.764, 12.445], [1.657, 3.068, 8.149], [7.347, 8.009, 8.073], [0.593, 2.848, 11.185], [4.466, 1.326, 14.024], [6.373, 9.893, 6.354], [2.463, 6.042, 12.102], [1.657, 3.532, 12.161], [9.74, 8.541, 11.722], [0.985, 2.749, 5.135], [1.237, 5.369, 5.262], [7.826, 1.95, 10.205], [6.233, 7.219, 5.881], [6.572, 4.59, 5.821], [0.334, 4.105, 5.832], [2.817, 4.513, 14.308], [4.264, 9.633, 15.836], [2.54, 9.478, 21.527], [0.777, 4.544, 23.342], [4.289, 8.364, 21.814], [6.035, 6.958, 21.328], [0.821, 2.865, 19.696], [4.271, 2.859, 19.7], [7.793, 1.738, 23.279], [6.033, 1.466, 19.198], [4.285, 4.548, 23.34], [0.784, 1.735, 23.285], [4.283, 3.113, 21.816], [9.602, 5.276, 17.564], [0.789, 8.361, 21.82], [9.518, 6.673, 19.193], [7.781, 4.547, 23.338], [7.784, 5.609, 19.32], [9.436, 8.03, 17.688], [0.797, 10.837, 19.433], [7.702, 3.403, 15.891], [9.532, 5.697, 22.915], [9.493, 10.533, 17.703], [6.023, 6.706, 19.172], [2.528, 1.701, 21.33], [9.557, 1.44, 19.196], [2.407, 10.651, 17.532], [7.816, 4.116, 17.786], [2.531, 5.696, 22.915], [2.51, 1.447, 19.182], [6.033, 4.229, 21.52], [0.737, 9.326, 17.93], [4.282, 6.988, 23.282], [0.779, 3.111, 21.813], [4.296, 9.796, 23.342], [7.82, 9.407, 18.128], [0.759, 8.079, 19.622], [6.034, 5.698, 22.909], [7.789, 9.797, 23.34], [6.04, 9.481, 21.519], [4.278, 9.369, 17.832], [0.79, 5.568, 19.488], [9.532, 6.957, 21.334], [2.556, 6.755, 19.241], [7.731, 2.862, 19.467], [9.542, 10.949, 22.911], [9.543, 9.479, 21.527], [4.285, 10.848, 19.26], [2.513, 2.856, 17.697], [7.778, 10.823, 19.568], [0.794, 9.794, 23.348], [5.952, 5.25, 17.624], [4.244, 4.14, 18.111], [0.816, 4.124, 18.112], [7.784, 3.113, 21.809], [6.042, 10.946, 22.91], [7.778, 8.104, 19.688], [0.914, 9.06, 15.904], [6.037, 1.704, 21.328], [7.78, 6.99, 23.287], [7.789, 8.364, 21.814], [4.286, 1.738, 23.284], [2.53, 4.225, 21.53], [9.538, 1.704, 21.324], [2.526, 6.953, 21.332], [5.72, 2.712, 17.598], [6.071, 8.122, 17.672], [4.271, 5.57, 19.517], [2.546, 5.356, 17.61], [0.783, 6.986, 23.292], [2.541, 10.946, 22.916], [6.255, 10.66, 17.546], [9.531, 4.231, 21.522], [3.193, 6.643, 15.409], [4.331, 8.089, 19.646], [9.726, 2.8, 17.702], [6.155, 8.376, 14.921], [6.312, 1.591, 15.556], [-0.61, 7.382, 15.178], [0.751, 9.172, 11.8], [10.287, 5.894, 9.975], [7.877, 10.487, 14.95], [7.449, 6.126, 12.469], [2.183, 10.719, 15.174], [10.406, 0.743, 14.268], [9.962, 3.285, 15.009], [2.605, 8.12, 17.789]]}, "run_times": ["melt and quench of 2 cells with the learned potential PET-MAD, 64 runs (158 atoms): 2,806 to 4,915 s each on 4 vCPUs (AMD EPYC, Intel Xeon).", "r²SCAN relaxation, 125 runs (158 atoms): 82 to 870 s each on 16 vCPUs (AMD EPYC, Intel Xeon).", "HSE06 single point, 4 runs (158 atoms): 416 to 994 s each on 16 vCPUs (AMD EPYC, Intel Xeon)."]}